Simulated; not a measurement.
{"formula": "TiTa4Nb3", "space_group": "Pmmm", "property": "relaxed structure and formation energy", "method": {"name": "r²SCAN", "program": "dft", "known_error": "On alloys and other crystals with few anions or none in our tests, it missed measured formation enthalpies by 0.05 eV per atom and volumes by 1.5% on average. Its competing phases and elements may have used any of our builds. Put on one zero, their energies agreed within 0.13 meV per atom in nine of ten, but about one magnetic run in fifty ended in another state."}, "notes": ["A learned potential took the relaxation's first steps, and DFT finished it. No distortion of lower symmetry was looked for, except any that an order of spins or orbitals brings, so the crystal may be unstable against one.", "The values with spin–orbit coupling rest on a further run, with no atom moved and the spins started along c. All the others leave it out.", "The hull is built from a list of measured and predicted phases of these elements, in the same method. Most of those were relaxed by a learned potential and then loosely by DFT, which in a few left the potential's cell as it was.", "In our tests the cohesive energies of 22 transition metals missed by 0.4 eV per atom on average, and a compound carries its elements' errors in proportion.", "The states at the Fermi level are averaged over about 0.1 eV.", "A label such as Ta1 counts that element's sites, in the structure's order.", "The formation energy is relative to ω-Ti (lower in r²SCAN than its usual form), bcc Ta and bcc Nb.", "Our list of phases has no other structure of this formula, so none was compared."], "caution": "Some of these results are doubtful; see the notes after them.", "values": {"formation_energy_eV_per_atom": 0.026, "energy_above_hull_meV_per_atom": 31, "cohesive_energy_eV_per_atom": 6.95, "band_gap_eV": 0.0, "states_at_fermi_level_per_eV_per_atom": 1.31, "unenhanced_sommerfeld_coefficient_mJ_per_K2_per_mol_of_atoms": 3.09, "density_g_per_cm3": 12.18, "volume_Å3_per_atom": 17.9, "magnetic_order": "antiferromagnetic", "kind_of_order_is_decided_in_this_method": false, "net_moment_μB_per_formula_unit": 0.0, "formation_energy_with_spin_orbit_eV_per_atom": 0.018, "band_gap_with_spin_orbit_eV": 0.0, "states_at_fermi_level_with_spin_orbit_per_eV_per_atom": 1.36, "dimensions_of_bonding": 3, "is_polar": false, "nearest_neighbours_Å": {"Ta–Nb": 2.82, "Ti–Ta": 2.86}, "neighbours": {"Ti": "8 Ta (4 at 2.86 and 4 at 2.87 Å), 4 Nb at 3.26 Å and 2 Ti at 3.30 Å", "Ta1": "4 Nb at 2.82 Å, 4 Ti at 2.86 Å and 6 Ta (2 at 3.30 and 4 at 3.31 Å)", "Ta2": "8 Nb (4 at 2.86 and 4 at 2.89 Å) and 6 Ta (4 at 3.27 and 2 at 3.30 Å)", "Ta3": "6 Nb (2 at 2.83 and 4 at 2.86 Å), 2 Ti at 2.87 Å and 6 Ta (2 at 3.27, 2 at 3.30 and 2 at 3.31 Å)", "Nb1": "8 Ta (4 at 2.83 and 4 at 2.86 Å) and 6 Nb (2 at 3.30 and 4 at 3.32 Å)", "Nb2": "8 Ta (2 at 2.82, 4 at 2.86 and 2 at 2.89 Å), 2 Ti at 3.26 Å and 4 Nb (2 at 3.30 and 2 at 3.32 Å)"}, "lowest_mixture_of_other_formulas": [{"formula": "Ta2Nb3", "space_group": "C2/m", "share_of_atoms": 0.625, "formation_energy_eV_per_atom": -0.005, "structure_is_by_analogy": true}, {"formula": "Ta", "space_group": "P-42_1m", "share_of_atoms": 0.25, "formation_energy_eV_per_atom": -0.01, "lies_below_the_elements_reference": true, "structure_is_from": "the Materials Project"}, {"formula": "Ti", "share_of_atoms": 0.125}], "energy_above_that_mixture_meV_per_atom": 31}, "structure": {"cell": {"a": 3.305, "b": 4.658, "c": 9.301}, "sites": [["Ti", "1a", 0, 0, 0], ["Ta", "1f", 0.5, 0.5, 0], ["Ta", "1h", 0.5, 0.5, 0.5], ["Ta", "2s", 0.5, 0, 0.2526], ["Nb", "1c", 0, 0, 0.5], ["Nb", "2r", 0, 0.5, 0.2452]], "relaxed_in": "r²SCAN", "before_relaxation": {"source": "a calculated one from the Alexandria database", "space_group": "Pmmm", "cell": {"a": 3.319, "b": 4.673, "c": 9.321}, "sites": [["Ti", "1a", 0, 0, 0], ["Ta", "1f", 0.5, 0.5, 0], ["Ta", "1h", 0.5, 0.5, 0.5], ["Ta", "2s", 0.5, 0, 0.2518], ["Nb", "1c", 0, 0, 0.5], ["Nb", "2r", 0, 0.5, 0.2445]]}}, "notes_on_the_results": {"notes": ["The relaxed crystal is itself among the listed phases, one from Alexandria.", "The magnetic order is undecided, since the lowest states are too close to rank with confidence. Only some starts reach its moments, and DFT often gives such a metal moments that the real one lacks, so this one's may not be real."]}, "run_times": {"relaxation_and_ground_state": ["The learned potential PET-MAD, first guess at the structure, which DFT may not use (8 atoms): 11 s on 4 vCPUs (AMD EPYC).", "r²SCAN single point, 20 runs (8 atoms): from 9 s (270 k-points, light settings) to 28 s (640 k-points) on 4 vCPUs (AMD EPYC), summing to 5.7 min.", "r²SCAN single point, 11 runs (spin-polarised): from 10 s (16 atoms, 108 k-points, light settings) to 2.9 min (32 atoms, 160 k-points) on 16 vCPUs, summing to 7.9 min.", "r²SCAN relaxation, 6 runs: from 10 s (8 atoms, 252 k-points, 5 steps) to 3.3 min (32 atoms, 160 k-points, spin-polarised, 4 steps) on 16 vCPUs (AMD EPYC), summing to 5.3 min.", "r²SCAN single point with band energies (16 atoms, 320 k-points, bands at 162 k-points, spin-polarised): 60 s on 16 vCPUs (AMD EPYC).", "r²SCAN single point with density of states (16 atoms, 108 k-points, 864-point k-mesh for the density of states, spin-polarised): 33 s on 16 vCPUs (AMD EPYC).", "r²SCAN+SOC single point with density of states (16 atoms, 108 k-points, 864-point k-mesh for the density of states): 2.4 min on 16 vCPUs (AMD EPYC).", "Together these used 5.0 vCPU-hours."]}}